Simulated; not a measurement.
{"formula": "YNbNi2Sn2", "space_group": "Pmn2_1", "property": "Bader charges", "method": {"name": "r²SCAN, with Bader's analysis of the density", "program": "our DFT code", "known_error": "In our tests on over 100 crystals, our DFT code's and VASP's mean charges of an element differed by 0.01 e in the median, and by about 0.3 e at most, in perchlorates, where our DFT code's match a calculation with all the electrons."}, "notes": ["Sites are numbered by element in the order of the structure's list, and are given only where an element's atoms differ by 0.05 e or more.", "A Bader charge is not an oxidation state: in a salt it's usually smaller, and in an alloy it also counts how the atoms share the space.", "Our own script averages the atoms' charges, and gives any maximum of the density on a bond between two like atoms of a non-metal or metalloid to those atoms.", "The values leave out spin–orbit coupling.", "The remaining notes are on the crystal's structure and ground state.", "In an intermetallic compound, boride, carbide or silicide of a transition metal, the gap in r²SCAN can be too wide as well as too narrow."], "structure": {"cell": {"a": 4.326, "b": 8.741, "c": 6.171}, "sites": [["Y", "2a", 0, 0.1214, 0], ["Nb", "2a", 0, 0.6235, 0.0119], ["Ni", "2a", 0, 0.3892, 0.2685], ["Ni", "2a", 0, 0.8504, 0.2356], ["Sn", "2a", 0, 0.1362, 0.4965], ["Sn", "2a", 0, 0.6192, 0.5179]], "relaxed_in": "r²SCAN", "starting_structure": "a calculated one from the Open Quantum Materials Database"}, "values": {"mean_charges_e": {"Y": 1.61, "Nb": 1.16, "Ni": -1.0, "Sn": -0.38}, "charges_of_unlike_sites_e": {"Ni1": -0.97, "Ni2": -1.04, "Sn1": -0.51, "Sn2": -0.26}, "mean_basin_volumes_Å3": {"Y": 15.3, "Nb": 16.3, "Ni": 17.2, "Sn": 25.3}}, "ground_state": {"method": "r²SCAN", "program": "our DFT code", "energy_above_hull_meV_per_atom": 0, "magnetic_order": "none"}, "run_times": {"this_property": ["Our DFT code, r²SCAN single point with Bader charges (12 atoms, 168 k-points): 81 s on 4 vCPUs (Intel Xeon)."]}}